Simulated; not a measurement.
{"property": "binding energies and charge levels of a defect pair", "host": "monoclinic HfO₂", "formula": "HfO2", "space_group": "P2_1/c", "defect": "Lu on a site of Hf next to Sr on a site of Hf", "symbol": "Lu_Hf–Sr_Hf", "method": "The defects' values and the gaps are calculated by DFT, and not measured. The main ones are the hybrid HSE06's, with PBE0's and r²SCAN's beside them where those were obtained. The program is the DFT code, a plane-wave PAW code, at 420 eV, with one mean-value k-point in each supercell. In every functional the cell is held at r²SCAN's lattice, and the host's sites and the distances between them are r²SCAN's. At each charge r²SCAN relaxed many starts in the small cell (sites, bonds made or broken, spins and random moves), and the best of those in the main cell. HSE06 then relaxed the best few at the charges that might be stable, with further starts where a carrier might settle on one atom. PBE0, whose gap is wider, relaxed HSE06's lowest states again. Charged cells have Kumagai and Oba's correction (Phys. Rev. B 89, 195205), by our own code, with the static permittivity. Band edges are the perfect crystal's in the same functional, a hybrid's from a coarse mesh plus r²SCAN's change to a fine one, and they aren't shifted to the measured gap. As a check of the size, r²SCAN's lowest structures were relaxed again in the large cell. There is no spin–orbit coupling, dispersion term or vibrational energy. Each run's spin is collinear and fixed. Open shells with no net spin were tried only on dangling bonds in a covalent crystal, or where some moments had turned over by themselves. Holes on separate anions were mostly tried only with parallel spins, so their net spin is undecided.", "known_error": "Against 60 measured levels of pairs, most of them in Si and none a deep one in an oxide, this method's HSE06 missed by 0.09 eV on average and by at most 0.42, so close levels or spins may be in the wrong order, and 14 of the 60 came out metastable or at or beyond a band's edge. Against 18 measured binding energies HSE06 missed by 0.21 eV on average and by at most 0.74, nearly always binding too strongly. Other functionals' values weren't checked against measurements. Levels in wide-gap oxides and nitrides are probably less sure, since they move with the share of exact exchange. The large cell moved about 95% of r²SCAN's levels and bindings by 0.09 eV or less, though it tends to move a layered host's further. Searching 61 defects again, with three times the random moves, found a lower state in HSE06 for 5 of them, by 0.2 to 0.5 eV, and at 7 of 183 stable charges.", "definitions": "The two parts are nearest neighbours of their kinds of site, and an interstitial lies beside its partner or on an atom beside it. A binding energy is the separate parts' energy less the pair's, so it's positive where they attract. At a fixed charge the parts share it in the cheapest way that their counted states allow, which may leave a hole (h⁺) or an electron (e⁻) to the crystal. At a given Fermi level each has its own stable charge, and electrons come and go at that level. A neutral defect is the lowest of its neutral state and its charged ones with their carriers given to the crystal, at the band's edge or self-trapped. Each charge has the lowest sites, shape and spin that were found for it, so a level may join states on unlike sites. Levels are thermodynamic. Stable charges, structures and unlabelled values are HSE06's. A level at or just beyond an edge is of a localised state, and may lie inside the real gap, above all where HSE06's is too narrow. Another functional's values are for the same charges, from its own valence band, and may lie outside its own gap. They're left out where no such state was obtained in it, or its lowest isn't counted. A state isn't counted if a carrier has over 30% of its weight spread on the far half of the atoms, so shallow, hydrogen-like levels are missing, and such a donor or acceptor shows as charged across the gap. Nor is one in which the host breaks down at an extreme charge, by joining its anions with more holes than the parts bring or by further atoms leaving their sites, though most that have a milder charge's shape do count, as do most pairs with v_O at +2. Such states weren't searched in full. A state's energy is its cell's less the perfect cell's, with its electrons exchanged at the valence band's top and no reservoir for its atoms. Its nearest atoms are in Å from its middle. An atom's moment is the spin in its share of the cell, which can be a neighbour's dangling bond's. A small v is a vacancy.", "notes_with_values_in_HSE06_unless_they_name_another_method": ["Some of these results are doubtful; see the notes after them."], "band_gap_eV": {"HSE06": 5.69, "PBE0": 6.45, "r2SCAN": 4.59}, "binding_energies": {"at_fixed_charge": [{"reaction": "Lu_Hf(0) + Sr_Hf(+2) → Lu_Hf–Sr_Hf(+2)", "binding_eV": {"HSE06": 0.27, "PBE0": 0.26}}, {"reaction": "Lu_Hf(-1) + Sr_Hf(+1) → Lu_Hf–Sr_Hf(0)", "binding_eV": {"HSE06": 0.8, "PBE0": 0.8, "r2SCAN": 0.79, "r2SCAN_in_the_large_cell": 0.82}}, {"reaction": "Lu_Hf(-1) + Sr_Hf(0) → Lu_Hf–Sr_Hf(-1)", "binding_eV": {"HSE06": 0.57, "PBE0": 0.57, "r2SCAN": 0.56, "r2SCAN_in_the_large_cell": 0.57}}, {"reaction": "Lu_Hf(-1) + Sr_Hf(-2) → Lu_Hf–Sr_Hf(-3)", "binding_eV": {"HSE06": -0.37, "PBE0": -0.37, "r2SCAN": -0.36, "r2SCAN_in_the_large_cell": -0.36}}], "by_fermi_level_in_HSE06": [{"fermi_level": "the host's own trapped hole's", "reaction": "Lu_Hf(+1) + Sr_Hf(+2) + e⁻ → Lu_Hf–Sr_Hf(+2)", "doubt": "Undecided, since in HSE06 it would move by -0.6 eV with the rearranged states that aren't counted.", "binding_eV": {"HSE06": 0.14}}, {"fermi_level": "mid-gap", "reaction": "Lu_Hf(-1) + Sr_Hf(-2) → Lu_Hf–Sr_Hf(-3)", "binding_eV": {"HSE06": -0.37}}, {"fermi_level": "the conduction band's bottom", "reaction": "Lu_Hf(-1) + Sr_Hf(-2) → Lu_Hf–Sr_Hf(-3)", "binding_eV": {"HSE06": -0.37}}], "between_neutral_defects_in_HSE06": {"binding_eV": {"HSE06": 0.9}, "with_their_carriers_in_the_crystal": []}, "further_apart_in_r2SCAN": {"charge": -3, "about": "Some pairings beyond nearest neighbours, on the nearest pair's kinds of site, each relaxed once at its spin, with no search. A negative energy means that it's bound more strongly.", "pairings": [{"sites_apart_Å": 4.54, "energy_above_the_nearest_pair_eV": {"r2SCAN": -0.12}}]}}, "stable_charges_in_HSE06": [2, 0, -1, -3], "charge_transition_levels": [{"transition": "(+2/0)", "above_valence_band_eV": {"HSE06": 0.17, "PBE0": 0.55, "r2SCAN": -0.4, "r2SCAN_in_the_large_cell": -0.4}, "below_conduction_band_in_HSE06_eV": 5.52}, {"transition": "(0/-1)", "above_valence_band_eV": {"HSE06": 0.81, "PBE0": 1.19, "r2SCAN": 0.15, "r2SCAN_in_the_large_cell": 0.16}, "below_conduction_band_in_HSE06_eV": 4.87}, {"transition": "(-1/-3)", "above_valence_band_eV": {"HSE06": 1.68, "PBE0": 2.06, "r2SCAN": 0.87, "r2SCAN_in_the_large_cell": 0.88}, "below_conduction_band_in_HSE06_eV": 4.01}], "levels_of_metastable_charges_between": [{"transition": "(+2/+1)", "above_valence_band_eV": {"HSE06": 0.43}, "below_conduction_band_in_HSE06_eV": 5.26}, {"transition": "(-1/-2)", "above_valence_band_eV": {"HSE06": 1.9, "r2SCAN": 0.93}, "below_conduction_band_in_HSE06_eV": 3.79}, {"transition": "(-2/-3)", "above_valence_band_eV": {"HSE06": 1.45, "r2SCAN": 0.81}, "below_conduction_band_in_HSE06_eV": 4.23}], "parts_alone": {"Lu_Hf": {"stable_charges_in_HSE06": [1, 0, -1], "charge_transition_levels": [{"transition": "(+1/0)", "above_valence_band_eV": {"HSE06": 0.24, "PBE0": 0.62}, "below_conduction_band_in_HSE06_eV": 5.45}, {"transition": "(0/-1)", "above_valence_band_eV": {"HSE06": 0.49, "PBE0": 0.87}, "below_conduction_band_in_HSE06_eV": 5.2}]}, "Sr_Hf": {"stable_charges_in_HSE06": [2, 1, 0, -2], "charge_transition_levels": [{"transition": "(+2/+1)", "above_valence_band_eV": {"HSE06": 0.38, "PBE0": 0.76, "r2SCAN": -0.19, "r2SCAN_in_the_large_cell": -0.18}, "below_conduction_band_in_HSE06_eV": 5.3}, {"transition": "(+1/0)", "above_valence_band_eV": {"HSE06": 0.59, "PBE0": 0.97, "r2SCAN": -0.08, "r2SCAN_in_the_large_cell": -0.08}, "below_conduction_band_in_HSE06_eV": 5.1}, {"transition": "(0/-2)", "above_valence_band_eV": {"HSE06": 1.21, "PBE0": 1.59, "r2SCAN": 0.41, "r2SCAN_in_the_large_cell": 0.42}, "below_conduction_band_in_HSE06_eV": 4.48}], "levels_of_metastable_charges_between": [{"transition": "(0/-1)", "above_valence_band_eV": {"HSE06": 1.33, "PBE0": 1.72, "r2SCAN": 0.38, "r2SCAN_in_the_large_cell": 0.38}, "below_conduction_band_in_HSE06_eV": 4.36}, {"transition": "(-1/-2)", "above_valence_band_eV": {"HSE06": 1.08, "PBE0": 1.47, "r2SCAN": 0.44, "r2SCAN_in_the_large_cell": 0.46}, "below_conduction_band_in_HSE06_eV": 4.6}]}}, "states": [{"method": "HSE06", "charge": 2, "stable_for_fermi_levels_eV": [0.0, 0.17], "net_spin_μB": 3, "structure": "One Lu lies on a 7-fold site of Hf, with 7 O at 2.09 to 2.34 Å. One Sr lies on a 7-fold site of Hf, with 8 O at 2.30 to 2.96 Å. Those two atoms are 3.68 Å apart. Of the host's other atoms, these have drawn together: O–O from 2.79 to 1.31 Å. Of the host's other atoms, these have drawn apart: Hf–O from 2.14 to 3.21 Å. Its largest moments, in μB, are 0.64 on O, 0.58 on O, 0.43 on O, 0.42 on O, 0.39 on O and 0.32 on O.", "energy_eV": {"HSE06": 13174.445}, "of_which_Kumagai_Oba_correction_eV": 0.119, "nearest_atoms": ["Lu 0.14 -1.25 -1.34", "Sr -0.14 1.25 1.34", "O -0.47 -2.62 -2.79", "O -0.86 -2.65 -0.06", "O 2.11 -2.09 -0.97", "O -1.37 0.02 -0.35", "O -0.68 0.04 -2.98", "O -0.89 2.74 -0.24", "O 1.50 0.58 -1.03", "O -1.37 2.79 2.58", "O 1.48 -0.03 0.13", "O -1.80 -0.07 2.46", "O 2.04 2.19 1.68", "O 0.84 0.12 3.26", "O 3.93 2.60 2.55", "O 1.14 -2.01 4.17"], "next_state_found": {"method": "HSE06", "higher_by_eV": {"HSE06": 0.32}, "net_spin_μB": 3, "structure": "One Lu lies on a 7-fold site of Hf, with 7 O at 2.08 to 2.34 Å. One Sr lies on a 7-fold site of Hf, with 8 O at 2.28 to 2.98 Å. Those two atoms are 3.66 Å apart. Of the host's other atoms, these have drawn together: O–O from 2.79 to 1.31 Å. Of the host's other atoms, these have drawn apart: Hf–O from 2.14 to 3.18 Å. Its largest moments, in μB, are 0.80 on O, 0.74 on O, 0.42 on O, 0.41 on O and 0.21 on O."}}, {"method": "HSE06", "charge": 1, "stable_for_fermi_levels_eV": null, "net_spin_μB": 2, "structure": "One Lu lies on a 7-fold site of Hf, with 7 O at 2.09 to 2.34 Å. One Sr lies on a 7-fold site of Hf, with 8 O at 2.28 to 2.99 Å. Those two atoms are 3.65 Å apart. Of the host's other atoms, these have drawn together: O–O from 2.79 to 1.31 Å. Of the host's other atoms, these have drawn apart: Hf–O from 2.14 to 3.18 Å. Its largest moments, in μB, are 0.72 on O, 0.42 on O, 0.41 on O and 0.23 on O.", "energy_eV": {"HSE06": 13174.873}, "of_which_Kumagai_Oba_correction_eV": -0.015}, {"method": "HSE06", "charge": 0, "stable_for_fermi_levels_eV": [0.17, 0.81], "net_spin_μB": 1, "structure": "One O lies between the sites, with 1 O at 1.31 Å, 1 Hf at 2.43 Å, 1 Lu at 2.48 Å and 1 Sr at 2.48 Å. One Lu lies on a 7-fold site of Hf, with 7 O at 2.15 to 2.48 Å. One Sr lies on a 7-fold site of Hf, with 7 O at 2.24 to 2.53 Å. A 3-fold site of O is empty, 1.65 Å from the O, 2.17 Å from the Lu and 2.13 Å from the Sr. Its largest moments, in μB, are 0.50 on O and 0.40 on O.", "energy_eV": {"HSE06": 13174.785}, "of_which_Kumagai_Oba_correction_eV": 0, "nearest_atoms": ["O 0.27 0.38 -0.98", "Lu -1.70 1.16 0.31", "Sr 1.29 -1.63 0.05", "O 0.25 -0.48 -1.96", "O -0.38 2.71 -0.39", "O -3.21 2.31 1.37", "O -0.76 1.74 2.21", "O -2.34 -0.39 -1.13", "O -2.76 2.23 -1.33", "O 2.13 -3.09 1.52", "O -0.73 -2.50 -0.42", "O -2.70 -0.45 1.56", "O 2.52 -3.09 -1.31", "Hf 0.98 0.82 2.70", "O 2.40 -0.28 1.66", "Hf 1.87 0.85 -2.74", "O 2.92 -0.23 -1.19", "O 0.10 1.90 -3.05", "O -0.23 -0.79 3.12", "O 2.43 2.28 -1.29", "O 1.93 2.26 1.33"], "next_state_found": {"method": "HSE06", "higher_by_eV": {"HSE06": 0.12}, "net_spin_μB": 1, "structure": "One O lies between the sites, with 1 O at 1.45 Å, 1 Lu at 2.24 Å, 1 Hf at 2.26 Å and 1 Sr at 2.45 Å. One Lu lies on a 7-fold site of Hf, with 7 O at 2.15 to 2.30 Å. One Sr lies on a 7-fold site of Hf, with 7 O at 2.31 to 2.46 Å. A 3-fold site of O is empty, 1.60 Å from the O, 2.22 Å from the Lu and 1.91 Å from the Sr. Its largest moments, in μB, are 0.75 on O and 0.20 on O."}}, {"method": "HSE06", "charge": -1, "stable_for_fermi_levels_eV": [0.81, 1.68], "net_spin_μB": 0, "structure": "One O lies between the sites, with 1 O at 1.45 Å, 1 Hf at 2.23 Å, 1 Lu at 2.24 Å and 1 Sr at 2.47 Å. One Lu lies on a 7-fold site of Hf, with 7 O at 2.15 to 2.30 Å. One Sr lies on a 7-fold site of Hf, with 7 O at 2.28 to 2.48 Å. A 3-fold site of O is empty, 1.67 Å from the O, 2.23 Å from the Lu and 1.89 Å from the Sr.", "energy_eV": {"HSE06": 13175.599}, "of_which_Kumagai_Oba_correction_eV": 0.176, "nearest_atoms": ["O 0.32 0.28 -0.97", "Lu 1.27 -1.53 -0.06", "Sr -1.61 1.08 0.36", "O 0.40 -0.72 -2.01", "O -0.70 -2.35 -0.29", "O 1.92 -2.92 1.45", "O 2.33 -2.97 -1.26", "Hf 1.66 0.88 -2.64", "O 2.14 -0.26 1.59", "O -0.50 2.94 -0.36", "O 2.86 -0.22 -1.09", "O -2.52 -0.40 -1.17", "Hf 0.83 0.91 2.76", "O -0.86 1.88 2.47", "O -2.94 -0.46 1.65", "O -3.37 2.41 1.48", "O -2.91 2.34 -1.33", "O -0.07 1.94 -2.99", "O -0.38 -0.72 3.16", "O 2.30 2.33 -1.23", "O 1.78 2.34 1.39"], "next_state_found": {"method": "HSE06", "higher_by_eV": {"HSE06": 0.06}, "net_spin_μB": 0, "structure": "One O lies between the sites, with 1 O at 1.45 Å, 1 Hf at 2.27 Å, 1 Lu at 2.38 Å and 1 Sr at 2.40 Å. One Lu lies on a 7-fold site of Hf, with 7 O at 2.14 to 2.38 Å. One Sr lies on a 7-fold site of Hf, with 7 O at 2.26 to 2.48 Å. A 3-fold site of O is empty, 1.63 Å from the O, 2.08 Å from the Lu and 2.10 Å from the Sr."}}, {"method": "HSE06", "charge": -2, "stable_for_fermi_levels_eV": null, "net_spin_μB": 1, "structure": "One Lu lies on a 7-fold site of Hf, with 7 O at 2.12 to 2.45 Å. One Sr lies on a 7-fold site of Hf, with 7 O at 2.27 to 2.48 Å. Those two atoms are 3.89 Å apart. Its largest moments, in μB, are 0.62 on O and 0.34 on O.", "energy_eV": {"HSE06": 13177.499}, "of_which_Kumagai_Oba_correction_eV": 0.553}, {"method": "HSE06", "charge": -3, "stable_for_fermi_levels_eV": [1.68, 5.69], "net_spin_μB": 0, "structure": "One Lu lies on a 7-fold site of Hf, with 7 O at 2.13 to 2.33 Å. One Sr lies on a 7-fold site of Hf, with 7 O at 2.28 to 2.46 Å. Those two atoms are 3.40 Å apart.", "energy_eV": {"HSE06": 13178.953}, "of_which_Kumagai_Oba_correction_eV": 1.14, "nearest_atoms": ["Lu 1.11 -1.27 0.20", "Sr -1.11 1.27 -0.20", "O 2.93 -2.34 0.51", "O 2.28 0.38 -0.54", "O -0.40 -0.23 1.43", "O 0.39 -2.83 -1.26", "O -3.11 0.25 -0.58", "O 1.96 -0.50 2.17", "O 0.08 -0.30 -1.58", "O -2.33 3.07 0.53", "O -0.06 -2.88 1.42", "O -1.94 2.04 -2.34", "O 0.59 2.60 -1.35", "O 0.11 2.51 1.53"], "next_state_found": {"method": "HSE06", "higher_by_eV": {"HSE06": 0.04}, "net_spin_μB": 0, "structure": "One Lu lies on a 7-fold site of Hf, with 7 O at 2.15 to 2.31 Å. One Sr lies on a 7-fold site of Hf, with 7 O at 2.27 to 2.46 Å. Those two atoms are 3.93 Å apart."}}], "search": {"charges_tried": [-5, -4, -3, -2, -1, 0, 1, 2], "r2SCAN_relaxations_in_the_small_cell": 435, "r2SCAN_relaxations_in_the_main_cell": 61, "HSE06_relaxations": 54}, "host_crystal": {"lattice": "relaxed in r²SCAN", "primitive_cell_Å": ["5.1140 0.0000 -0.0063", "0.0000 5.1815 0.0000", "-0.8642 0.0000 5.2243"], "atoms_Å": ["Hf 0.8923 0.2168 1.5230", "Hf 3.3574 4.9648 3.6950", "Hf 3.7896 2.8075 1.0828", "Hf 0.4602 2.3740 4.1351", "O -0.1845 3.8465 2.7241", "O 4.4343 1.3350 2.4938", "O 4.0022 1.2557 5.1060", "O 0.2476 3.9258 0.1120", "O 1.6318 0.8613 3.4243", "O 2.6180 4.3202 1.7937", "O 2.1859 3.4521 4.4058", "O 2.0639 1.7294 0.8121"], "static_permittivity_in_r2SCAN_xx_yy_zz": [19.8, 18.3, 15.0], "supercells": {"small": {"atoms": 96, "nearest_image_Å": 10.6}, "main": {"atoms": 144, "nearest_image_Å": 12.4, "matrix": [[-1, 2, -1], [1, 2, 1], [2, -1, -1]], "k_point": [0.23, -0.23, -0.208]}, "large": {"atoms": 288, "nearest_image_Å": 15.9}}}, "notes_on_the_results": {"notes_with_values_in_HSE06_unless_they_name_another_method": ["Lu_Hf–Sr_Hf(+2) has more bonds between the host's anions than at -3, so its further holes may be held by the rearranged host as much as by the defect.", "Lu_Hf–Sr_Hf(0) has more of the host's atoms off their sites than at -3, so its further carriers may be held by the rearranged host as much as by the defect.", "Lu_Hf–Sr_Hf(-1) has more of the host's atoms off their sites than at -3, so its further carriers may be held by the rearranged host as much as by the defect.", "Lu_Hf–Sr_Hf(+1) has a state in which atoms of the host have joined or left their sites to take the further holes, which isn't counted. It would lie under the less positive charges for a Fermi level below 0.47 eV.", "Lu_Hf–Sr_Hf(+2) has a state in which atoms of the host have joined or left their sites to take the further holes, which isn't counted. It would lie under the less positive charges for a Fermi level below 0.26 eV. The state that is given lies 0.18 eV above it.", "Lu_Hf(+2) has a state in which atoms of the host have joined or left their sites to take the further holes, which isn't counted. It would lie under the less positive charges for a Fermi level below 0.54 eV.", "Sr_Hf(+2) has more bonds between the host's anions than at -2, so its further holes may be held by the rearranged host as much as by the defect.", "Sr_Hf(+1) has more bonds between the host's anions than at -2, so its further holes may be held by the rearranged host as much as by the defect.", "Sr_Hf(0) has more of the host's atoms off their sites than at -2, so its further carriers may be held by the rearranged host as much as by the defect.", "In HSE06 the host traps a hole by itself, 0.10 eV from the band's edge, so a further one that a defect holds no more than 0.05 eV deeper isn't counted."]}, "run_times": ["search of many r²SCAN relaxations, four at a time, in the small cell, 11 runs (96 atoms): 862 to 4,415 s each on 16 vCPUs (AMD EPYC).", "r²SCAN relaxation, in the main cell, 63 runs: 79 to 981 s each on 8 vCPUs (AMD EPYC, Intel Xeon).", "HSE06 band edges, in the primitive cell (12 atoms): 17 s on 32 vCPUs (AMD EPYC).", "r²SCAN band edges, in the primitive cell, 2 runs (12 atoms): 8 to 42 s each on 32 vCPUs (AMD EPYC).", "HSE06 relaxation, in the main cell, 55 runs: 7 to 44 s each on one H100.", "r²SCAN relaxation, in the large cell: 94 s on 32 vCPUs (AMD EPYC).", "r²SCAN relaxation, in the large cell, 4 runs: 7 to 20 s each on one H100.", "PBE0 relaxation, in the main cell, 5 runs: 7 to 18 s each on one H100.", "PBE0 band edges, in the primitive cell (12 atoms): 15 s on 32 vCPUs (AMD EPYC)."]}